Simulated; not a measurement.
{"material": "amorphous Hf₀.₉Ta₀.₁O₁.₄₉N₀.₃₇ on GaN", "family": "amorphous insulators on GaN and silicon carbide", "design": {"channel": "GaN", "host": "Hf", "guest": "Ta", "share": 0.1, "nitrogen": 0.2}, "what": "one cell of amorphous Hf₀.₉Ta₀.₁O₁.₄₉N₀.₃₇", "formula": "Hf32Ta3N13O52", "method": "Quenched from the melt with the learned potential PET-MAD, which also gave the vibrations, and relaxed with its cell in r²SCAN (our DFT code). The gap with vibrations is from one snapshot, so its difference from the gap at rest is noisy. A gap is at Γ. It passes over one filled level for every 20 anions, and up to as many empty ones that are spread over fewer than ten atoms. The optical permittivity is from r²SCAN in VASP.", "check_against_measurements": {"summary": "Barriers for holes were compared with 18 photoemission values from three groups, mostly of simple oxides on GaN. A change of insulator within one group's values was 0.63 eV off, against 1.03 eV for predicting no change, but among the metal oxides alone it was hardly better than predicting no change. Barriers for electrons failed the same check (1.6 eV off, no better than no change), and oxynitrides, the interface's own dipole and the other properties are unchecked.", "properties": {"barrier for holes": {"bar": "missed, with an error in a change of 0.63 eV, where 0.5 was allowed and predicting no change gives 1.03", "least_change_taken_as_resolved": "0.65 eV"}}, "failed": {"barrier for electrons": "an error in a change of 1.63 eV, against a bar of 0.50 and 1.60 for predicting no change"}}, "known_limit": "Against 12 measured cases on GaN and SiC, ten of this method's conduction edges were within about 0.8 eV, as often high as low. MgO's was about 3 eV too low, and that of an oxide of Al and Ti 1.5 eV too high. So a change in the barrier for electrons between insulators was no better than predicting none.", "caveats": ["By our own rule, a cell is partly crystallised if its cations' strongest Bragg peak is over half a perfect crystal's. Glassy ones have 0.15 to 0.4 of it, and some lie between.", "The hybrid's gaps of these glasses can miss those of real films by about 2 eV either way. Silica's is 9.9 eV against a measured 8.9 (Afanas'ev and Stesmans, 2000), and MgO's barriers on GaN are 2.3 eV for holes and 0.1 for electrons, against a measured 1.2 and 2.8 (Supardan and colleagues, 2019)."], "quench_ps": 13.8, "partly_crystallised": false, "density_g_cm3": 8.815, "optical_permittivity_zz": 4.554, "gap_ev": {"r2scan": 3.643, "hse06": 4.541, "dielectric_dependent_pbe0": 5.048, "dielectric_dependent_pbe0_with_vibrations": 4.829}, "cations": {"Hf": {"anions_around": 6.281, "median_bond_angstrom": 2.12}, "Ta": {"anions_around": 5.333, "median_bond_angstrom": 1.999}}, "largest_force_left_ev_angstrom": 0.083, "structure_from_learned_potential": {"lattice_angstrom": [[11.224, 0.0, 0.0], [0.0, 11.224, 0.0], [0.0, 0.0, 11.224]], "sites_fractional": [["Hf", 0.1454, 0.7544, 0.461], ["Hf", 0.3308, 0.1955, 0.3632], ["Hf", 0.1537, 0.2066, 0.1046], ["Hf", 0.1442, 0.4834, 0.9244], ["Hf", 0.4087, 0.4472, 0.1094], ["O", 0.3105, 0.8548, 0.5011], ["N", 0.8257, 0.9594, 0.6579], ["Hf", 0.0728, 0.8881, 0.2011], ["O", 0.6494, 0.6432, 0.3728], ["O", 0.6827, 0.1954, 0.5888], ["O", 0.0946, 0.129, 0.7536], ["N", 0.218, 0.8074, 0.2797], ["O", 0.1083, 0.3618, 0.0428], ["Hf", 0.6244, 0.9609, 0.2388], ["O", 0.7401, 0.7003, 0.7009], ["O", 0.3565, 0.0387, 0.2813], ["O", 0.7472, 0.4501, 0.8316], ["O", 0.8035, 0.6211, 0.1947], ["Hf", 0.4214, 0.2749, 0.8919], ["N", 0.0934, 0.4173, 0.7675], ["Ta", 0.8775, 0.1285, 0.2249], ["O", 0.6376, 0.2912, 0.3709], ["Hf", 0.8011, 0.8575, 0.0208], ["N", 0.5638, 0.4687, 0.2177], ["Hf", 0.9737, 0.6253, 0.1435], ["O", 0.8655, 0.3663, 0.6202], ["Hf", 0.0705, 0.5487, 0.6324], ["Hf", 0.6389, 0.8211, 0.7929], ["O", 0.9867, 0.157, 0.1032], ["O", 0.7811, 0.4676, 0.4168], ["O", 0.1973, 0.112, 0.4679], ["O", 0.6193, 0.2057, 0.8514], ["O", 0.1965, 0.6581, 0.6006], ["O", 0.7472, 0.2246, 0.1222], ["N", 0.4147, 0.6298, 0.0826], ["Hf", 0.574, 0.6609, 0.2004], ["Hf", 0.7997, 0.2896, 0.4674], ["O", 0.3248, 0.4213, 0.9407], ["O", 0.5543, 0.092, 0.1177], ["O", 0.7475, 0.0645, 0.3598], ["Hf", 0.8189, 0.6066, 0.8389], ["O", 0.9476, 0.1639, 0.5354], ["O", 0.97, 0.6455, 0.5074], ["O", 0.4706, 0.8789, 0.168], ["O", 0.8478, 0.0384, 0.942], ["Hf", 0.2331, 0.0268, 0.847], ["Hf", 0.4266, 0.9637, 0.5791], ["Hf", 0.3941, 0.8579, 0.3367], ["O", 0.4367, 0.1216, 0.501], ["O", 0.0868, 0.9194, 0.8308], ["Hf", 0.124, 0.4238, 0.3445], ["O", 0.2758, 0.4628, 0.2262], ["N", 0.4277, 0.6806, 0.3115], ["Hf", 0.8348, 0.6428, 0.372], ["N", 0.0462, 0.8901, 0.5413], ["O", 0.7154, 0.7081, 0.9447], ["O", 0.8808, 0.208, 0.7817], ["O", 0.5272, 0.3324, 0.0231], ["O", 0.1565, 0.628, 0.1034], ["Hf", 0.3607, 0.7295, 0.935], ["Hf", 0.5983, 0.4758, 0.4073], ["O", 0.9892, 0.7431, 0.2961], ["N", 0.9769, 0.6606, 0.7455], ["O", 0.969, 0.5789, 0.9632], ["O", 0.6449, 0.9392, 0.9323], ["O", 0.584, 0.9227, 0.651], ["Hf", 0.5907, 0.2838, 0.1948], ["Hf", 0.7112, 0.963, 0.5099], ["Hf", 0.5064, 0.274, 0.5724], ["O", 0.8753, 0.8346, 0.8476], ["O", 0.4096, 0.2624, 0.2104], ["N", 0.9775, 0.8088, 0.0634], ["O", 0.4173, 0.2865, 0.7195], ["O", 0.7943, 0.8059, 0.4698], ["N", 0.5534, 0.9219, 0.4093], ["N", 0.3023, 0.1564, 0.9699], ["O", 0.174, 0.2562, 0.277], ["O", 0.347, 0.0176, 0.7223], ["O", 0.6108, 0.4188, 0.5832], ["Hf", 0.0463, 0.757, 0.8915], ["Hf", 0.0228, 0.2782, 0.6755], ["Hf", 0.6895, 0.1103, 0.9846], ["Ta", 0.0472, 0.0436, 0.468], ["N", 0.9926, 0.0175, 0.3065], ["O", 0.1812, 0.021, 0.1266], ["O", 0.7804, 0.0012, 0.1425], ["O", 0.1866, 0.591, 0.376], ["N", 0.3142, 0.8992, 0.9606], ["O", 0.9893, 0.4968, 0.2712], ["Hf", 0.3654, 0.0131, 0.0952], ["Hf", 0.9325, 0.0237, 0.789], ["O", 0.2054, 0.6594, 0.8752], ["Hf", 0.8961, 0.7894, 0.626], ["O", 0.4107, 0.3472, 0.4422], ["Hf", 0.7377, 0.3033, 0.7401], ["Ta", 0.2762, 0.6433, 0.2331], ["O", 0.899, 0.2613, 0.3224], ["O", 0.684, 0.8088, 0.1686], ["O", 0.4867, 0.7432, 0.8154], ["O", 0.0865, 0.3914, 0.5181]]}, "structure_after_r2scan": {"lattice_angstrom": [[11.023, -0.504, -0.175], [-0.504, 11.295, 0.737], [-0.175, 0.737, 11.069]], "sites_fractional": [["Hf", 0.1372, 0.7254, 0.468], ["Hf", 0.3305, 0.1709, 0.3592], ["Hf", 0.2013, 0.2354, 0.0828], ["Hf", 0.2124, 0.4976, 0.8177], ["Hf", 0.399, 0.4629, 0.0961], ["O", 0.3162, 0.7943, 0.514], ["N", 0.8115, 0.9418, 0.6866], ["Hf", 0.091, 0.9112, 0.2033], ["O", 0.6245, 0.6137, 0.3859], ["O", 0.69, 0.1762, 0.5713], ["O", 0.0966, 0.1322, 0.7644], ["N", 0.2171, 0.8053, 0.2854], ["O", 0.2406, 0.4066, 0.9907], ["Hf", 0.6374, 0.9802, 0.2558], ["O", 0.7097, 0.7117, 0.7346], ["O", 0.3605, 0.0284, 0.2827], ["O", 0.7914, 0.4663, 0.7936], ["O", 0.7871, 0.6362, 0.2146], ["Hf", 0.4381, 0.2942, 0.8536], ["N", 0.0667, 0.4005, 0.7683], ["Ta", 0.907, 0.1556, 0.2078], ["O", 0.638, 0.2717, 0.3301], ["Hf", 0.8047, 0.8628, 0.0592], ["N", 0.5558, 0.4737, 0.2061], ["Hf", 0.9618, 0.6309, 0.1864], ["O", 0.8829, 0.3533, 0.6015], ["Hf", 0.9578, 0.529, 0.678], ["Hf", 0.6619, 0.8578, 0.805], ["O", 0.0164, 0.2137, 0.0876], ["O", 0.7683, 0.435, 0.4094], ["O", 0.1869, 0.0948, 0.4645], ["O", 0.6171, 0.233, 0.8487], ["O", 0.1201, 0.606, 0.6158], ["O", 0.7702, 0.2536, 0.1007], ["N", 0.4106, 0.6445, 0.0623], ["Hf", 0.5808, 0.6632, 0.1838], ["Hf", 0.8043, 0.2674, 0.4378], ["O", 0.3569, 0.4329, 0.7693], ["O", 0.5681, 0.1202, 0.1089], ["O", 0.7648, 0.0923, 0.3632], ["Hf", 0.7897, 0.6198, 0.8788], ["O", 0.9431, 0.1326, 0.5536], ["O", 0.8596, 0.632, 0.5495], ["O", 0.49, 0.9043, 0.1774], ["O", 0.8918, 0.0284, 0.9703], ["Hf", 0.25, 0.0413, 0.8331], ["Hf", 0.4182, 0.9008, 0.6184], ["Hf", 0.4007, 0.849, 0.3464], ["O", 0.4131, 0.0691, 0.5124], ["O", 0.0851, 0.9175, 0.855], ["Hf", 0.131, 0.3995, 0.3338], ["O", 0.2794, 0.4732, 0.2296], ["N", 0.4281, 0.6907, 0.2894], ["Hf", 0.7911, 0.7014, 0.3846], ["N", 0.0425, 0.8654, 0.54], ["O", 0.6737, 0.7195, 0.9986], ["O", 0.836, 0.182, 0.8035], ["O", 0.5181, 0.3805, 0.9927], ["O", 0.1482, 0.6762, 0.0888], ["Hf", 0.3586, 0.7652, 0.9185], ["Hf", 0.5905, 0.4355, 0.3959], ["O", 0.9798, 0.7208, 0.3435], ["N", 0.9518, 0.6672, 0.7801], ["O", 0.9179, 0.607, 0.0108], ["O", 0.6634, 0.9643, 0.9409], ["O", 0.5821, 0.9794, 0.672], ["Hf", 0.5995, 0.2941, 0.1518], ["Hf", 0.7061, 0.9955, 0.529], ["Hf", 0.5023, 0.1984, 0.5907], ["O", 0.853, 0.8243, 0.8895], ["O", 0.3939, 0.2573, 0.1792], ["N", 0.9791, 0.8202, 0.0964], ["O", 0.3901, 0.1743, 0.7286], ["O", 0.7897, 0.8488, 0.4731], ["N", 0.5612, 0.9212, 0.4286], ["N", 0.3223, 0.1764, 0.9542], ["O", 0.1866, 0.2523, 0.2655], ["O", 0.2929, 0.9363, 0.7173], ["O", 0.5943, 0.3666, 0.6078], ["Hf", 0.0468, 0.7451, 0.9307], ["Hf", 0.0428, 0.274, 0.6527], ["Hf", 0.7376, 0.1284, 0.9659], ["Ta", 0.0314, 0.0268, 0.4676], ["N", 0.9937, 0.0205, 0.2951], ["O", 0.1909, 0.05, 0.1161], ["O", 0.7862, 0.0297, 0.1446], ["O", 0.1767, 0.5797, 0.3723], ["N", 0.3284, 0.9228, 0.9701], ["O", 0.005, 0.4689, 0.2327], ["Hf", 0.3843, 0.0375, 0.0937], ["Hf", 0.9386, 0.017, 0.8057], ["O", 0.2072, 0.674, 0.8603], ["Hf", 0.8801, 0.79, 0.6362], ["O", 0.4332, 0.3002, 0.4431], ["Hf", 0.7366, 0.3183, 0.7194], ["Ta", 0.2706, 0.6511, 0.2245], ["O", 0.9456, 0.2604, 0.3261], ["O", 0.7033, 0.8222, 0.2302], ["O", 0.4778, 0.7897, 0.7833], ["O", 0.1322, 0.341, 0.5106]]}, "run_times": ["r²SCAN and HSE06 on the channel's crystal in our DFT code (4 atoms): 11 s on 16 vCPUs (Intel Xeon).", "melt, quench and vibrations of the glass with PET-MAD, 6 runs (100 atoms): 793 to 1,960 s each on 4 vCPUs (AMD EPYC, Intel Xeon).", "r²SCAN relaxation of the glass in our DFT code, 6 runs (100 atoms): 188 to 767 s each on 16 vCPUs (AMD EPYC).", "levels of the glass in our DFT code, once with HSE06 and twice with dielectric-dependent PBE0, 6 runs (100 atoms): 461 to 611 s each on 16 vCPUs (AMD EPYC, Intel Xeon).", "melt and quench of the insulator on the channel with PET-MAD, 10 runs (285 atoms): 1,382 to 2,655 s each on 16 vCPUs (AMD EPYC).", "r²SCAN relaxation of the stack in our DFT code, 10 runs (375 atoms): 460 to 937 s each on 16 vCPUs (AMD EPYC, Intel Xeon)."]}